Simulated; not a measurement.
{"formula": "La4IrGe", "space_group": "P2_1/m", "property": "electric field gradients and quadrupole couplings", "method": {"name": "r²SCAN", "program": "dft", "known_error": "These runs use the DFT code's usual PAW data, as the ground state did."}, "notes": ["The gradients are for atoms at rest. Vzz is the tensor's principal value of largest size. A coupling is the size of eQVzz/h, for the isotope's tabulated quadrupole moment Q (Stone, IAEA, INDC(NDS)-0833, 2021). A site's number counts its element's sites in the structure's order.", "Spin–orbit coupling is left out, which can move the gradients at and beside Ir. In our tests it moved some heavy elements' by next to nothing, and Bi's in Bi₂Se₃ by over half.", "At La1, La2, La3 and Ge, a coarser mesh of k-points may change the gradient by up to a quarter, or by 0.04 × 10²¹ V/m² where it is small.", "The gradients are those of the magnetic state, whose order, uneven filling of the orbitals or slight distortion can give a site a gradient or an asymmetry that the structure's symmetry forbids. Where it makes a site's atoms differ, the largest is given. An NQR line leaves out the hyperfine field of that order, which would split it."], "caution": "Some of these results are doubtful; see the notes after them.", "structure": {"cell": {"a": 6.516, "b": 7.04, "c": 8.068, "beta": 91.32}, "sites": [["La", "2e", 0.0951, 0.25, 0.0984], ["La", "2e", 0.8649, 0.25, 0.6001], ["La", "4f", 0.413, 0.5001, 0.7738], ["Ir", "2e", 0.7072, 0.25, 0.9318], ["Ge", "2e", 0.3098, 0.25, 0.4539]], "relaxed_in": "r²SCAN", "starting_structure": "a calculated one from the Alexandria database"}, "values": {"sites": {"La1": {"Vzz_1e21_V_per_m2": 12.6, "asymmetry": 0.94, "isotope": "139La", "quadrupole_coupling_size_MHz": 62.8, "highest_NQR_line_MHz": 12.2}, "La2": {"Vzz_1e21_V_per_m2": -6.64, "asymmetry": 0.03, "isotope": "139La", "quadrupole_coupling_size_MHz": 33.1, "highest_NQR_line_MHz": 7.09}, "La3": {"Vzz_1e21_V_per_m2": -13.8, "asymmetry": 0.68, "isotope": "139La", "quadrupole_coupling_size_MHz": 68.6, "highest_NQR_line_MHz": 14.0}, "Ir": {"Vzz_1e21_V_per_m2": -24.7, "asymmetry": 0.83, "Vzz_axis": "along b", "isotope": "191Ir", "quadrupole_coupling_size_MHz": 487, "highest_NQR_line_MHz": 270}, "Ge": {"Vzz_1e21_V_per_m2": -4.89, "asymmetry": 0.15, "isotope": "73Ge", "quadrupole_coupling_size_MHz": 23.2, "highest_NQR_line_MHz": 3.86}}}, "ground_state": {"method": "r²SCAN", "program": "dft", "energy_above_hull_meV_per_atom": 83, "magnetic_order": "ferromagnetic", "kind_of_order_is_decided_in_this_method": false}, "notes_on_the_results": {"notes": ["By Löwdin's projections in the DFT code, Ir's d orbitals hold 8.02 electrons, and dxy + dx²−y² − (dxz + dyz)/2 − dz² is −0.03, with z along the axis of Vzz. These counts move charge from anions to cations, so they compare only between sites with like neighbours, and to about 0.03 electron. A positive imbalance makes Vzz more positive, but uneven p orbitals, which aren't counted, often outweigh it.", "The gradient at Ir is less sure than the known error says.", "Where the asymmetry is near 1, Vzz's sign and axis say little.", "The remaining notes are on the crystal's structure and ground state.", "The magnetic order is undecided, since a rougher run with opposed spins, which are slight within the atomic spheres, ended near or below parallel spins and wasn't followed up. DFT often gives a metal weak moments that the real one lacks, so this one's may not be real."]}, "run_times": {"this_property": ["r²SCAN single point with electric field gradients (12 atoms, 504 k-points, spin-polarised): 6.8 min on 16 vCPUs (Intel Xeon).", "r²SCAN single point with electric field gradients on a coarser k-mesh as a check (12 atoms, 252 k-points, spin-polarised): 3.8 min on 16 vCPUs (Intel Xeon).", "r²SCAN single point, 2 runs (12 atoms, 252 k-points, spin-polarised): 2.7 to 4.5 min each on 16 vCPUs (Intel Xeon).", "Together these used 4.8 vCPU-hours."]}}